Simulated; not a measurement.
{"formula": "Sr6PdAu3", "space_group": "P2_1/m", "property": "relaxed structure and formation energy", "method": {"name": "r²SCAN", "program": "dft", "known_error": "On alloys and other crystals with few anions or none in our tests, it missed measured formation enthalpies by 0.05 eV per atom and volumes by 1.5% on average. Its competing phases and elements may have used any of our builds. Put on one zero, their energies agreed within 0.13 meV per atom in nine of ten, but about one magnetic run in fifty ended in another state."}, "notes": ["A learned potential took the relaxation's first steps, and DFT finished it. No distortion of lower symmetry was looked for, except any that an order of spins or orbitals brings, so the crystal may be unstable against one.", "The values with spin–orbit coupling rest on a further run, with no atom moved. All the others leave it out.", "The hull is built from a list of measured and predicted phases of these elements, in the same method. Most of those were relaxed by a learned potential and then loosely by DFT, which in a few left the potential's cell as it was.", "In our tests the cohesive energies of 22 transition metals missed by 0.4 eV per atom on average, and a compound carries its elements' errors in proportion.", "The states at the Fermi level are averaged over about 0.1 eV.", "A label such as Sr1 counts that element's sites, in the structure's order.", "The formation energy is relative to fcc Sr (ferromagnetic in r²SCAN, unlike the real metal; the moments lower that metal by about 8 meV per Sr atom), fcc Pd (ferromagnetic in r²SCAN, unlike the real metal; the moments lower that metal by about 10 meV per Pd atom) and fcc Au.", "Our list of phases has no other structure of this formula, so none was compared."], "values": {"formation_energy_eV_per_atom": -0.596, "energy_above_hull_meV_per_atom": 58, "cohesive_energy_eV_per_atom": 3.11, "band_gap_eV": 0.0, "states_at_fermi_level_per_eV_per_atom": 0.67, "unenhanced_sommerfeld_coefficient_mJ_per_K2_per_mol_of_atoms": 1.58, "density_g_per_cm3": 5.9, "volume_Å3_per_atom": 34.4, "magnetic_order": "none", "formation_energy_with_spin_orbit_eV_per_atom": -0.595, "band_gap_with_spin_orbit_eV": 0.0, "states_at_fermi_level_with_spin_orbit_per_eV_per_atom": 0.67, "dimensions_of_bonding": 3, "is_polar": false, "nearest_neighbours_Å": {"Pd–Au": 2.92, "Au–Au": 2.95, "Sr–Au": 3.12, "Sr–Pd": 3.17}, "neighbours": {"Sr1": "3 Au (1 at 3.12 and 2 at 3.16 Å) and 5 Sr (2 at 3.96, 2 at 3.97 and 1 at 4.07 Å)", "Sr2": "4 Au (1 at 3.24, 2 at 3.29 and 1 at 3.83 Å) and 5 Sr (1 at 3.97, 2 at 4.11 and 2 at 4.15 Å)", "Sr3": "2 Au at 3.14 Å, 2 Pd at 3.20 Å and 5 Sr (1 at 3.76, 2 at 4.05 and 2 at 4.12 Å)", "Sr4": "2 Pd at 3.18 Å, 5 Au (2 at 3.19, 1 at 3.33 and 2 at 3.38 Å) and 5 Sr (1 at 3.69, 2 at 4.06 and 2 at 4.11 Å)", "Sr5": "4 Au (2 at 3.14, 1 at 3.53 and 1 at 3.60 Å), 1 Pd at 3.37 Å and 5 Sr (2 at 4.05, 2 at 4.06 and 1 at 4.07 Å)", "Sr6": "2 Pd at 3.17 Å, 3 Au (2 at 3.19 and 1 at 3.27 Å) and 5 Sr at 3.69 to 3.97 Å", "Pd": "1 Au at 2.92 Å and 7 Sr at 3.17 to 3.37 Å", "Au1": "1 Pd at 2.92 Å and 7 Sr at 3.19 to 3.38 Å", "Au2": "2 Au at 2.95 Å and 7 Sr at 3.14 to 3.83 Å", "Au3": "7 Sr at 3.12 to 3.60 Å"}, "lowest_mixture_of_other_formulas": [{"formula": "Sr3Au2", "space_group": "R-3", "share_of_atoms": 0.75, "formation_energy_eV_per_atom": -0.693, "structure_is_from": "the Materials Project"}, {"formula": "Sr3Pd2", "space_group": "R-3", "share_of_atoms": 0.25, "formation_energy_eV_per_atom": -0.538, "structure_is_by_analogy": true}], "energy_above_that_mixture_meV_per_atom": 58}, "structure": {"cell": {"a": 11.748, "b": 4.415, "c": 14.286, "beta": 111.78}, "sites": [["Sr", "2e", 0.0184, 0.25, 0.3909], ["Sr", "2e", 0.0644, 0.25, 0.9068], ["Sr", "2e", 0.3996, 0.25, 0.5843], ["Sr", "2e", 0.6515, 0.25, 0.8974], ["Sr", "2e", 0.6611, 0.25, 0.201], ["Sr", "2e", 0.7436, 0.25, 0.677], ["Pd", "2e", 0.4205, 0.25, 0.2754], ["Au", "2e", 0.1593, 0.25, 0.1505], ["Au", "2e", 0.4106, 0.25, 0.9676], ["Au", "2e", 0.8053, 0.25, 0.4721]], "relaxed_in": "r²SCAN", "before_relaxation": {"source": "a calculated one from the Alexandria database", "space_group": "P2_1/m", "cell": {"a": 11.813, "b": 4.469, "c": 14.103, "beta": 111.18}, "sites": [["Sr", "2e", 0.0198, 0.25, 0.388], ["Sr", "2e", 0.0688, 0.25, 0.9067], ["Sr", "2e", 0.4009, 0.25, 0.5796], ["Sr", "2e", 0.6512, 0.25, 0.8947], ["Sr", "2e", 0.6582, 0.25, 0.203], ["Sr", "2e", 0.7452, 0.25, 0.6749], ["Pd", "2e", 0.4205, 0.25, 0.2836], ["Au", "2e", 0.1528, 0.25, 0.1535], ["Au", "2e", 0.408, 0.25, 0.9671], ["Au", "2e", 0.8055, 0.25, 0.4686]]}}, "notes_on_the_results": {"notes": ["No lower state came from starting with parallel or opposed spins."]}, "run_times": {"relaxation_and_ground_state": ["The learned potential PET-MAD, first guess at the structure, which DFT may not use (20 atoms): 17 s on 4 vCPUs (AMD EPYC).", "r²SCAN single point (20 atoms, 16 k-points, spin-polarised): 1.9 min on 4 vCPUs (Intel Xeon).", "r²SCAN single point, 13 runs (20 atoms): from 20 s (48 k-points, light settings) to 1.9 min (48 k-points, spin-polarised, light settings) on 16 vCPUs (Intel Xeon), summing to 15 min.", "r²SCAN relaxation (20 atoms, 60 k-points, 5 steps): 35 s on 16 vCPUs (Intel Xeon).", "r²SCAN single point with band energies (20 atoms, 72 k-points, bands at 127 k-points): 81 s on 16 vCPUs (Intel Xeon).", "r²SCAN single point with density of states (20 atoms, 36 k-points, 288-point k-mesh for the density of states): 57 s on 16 vCPUs (Intel Xeon).", "r²SCAN+SOC single point with density of states (20 atoms, 36 k-points, 288-point k-mesh for the density of states): 3.7 min on 16 vCPUs (Intel Xeon).", "Together these used 6.0 vCPU-hours."]}}